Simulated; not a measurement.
{"material": "amorphous GaYO₃ on 4H-SiC", "family": "amorphous insulators on GaN and silicon carbide", "design": {"channel": "4H-SiC", "host": "Y", "guest": "Ga", "share": 0.5, "nitrogen": 0}, "what": "one periodic stack of amorphous GaYO₃ and 4H-SiC(0001), with two interfaces", "formula": "Ga20Y20C120H24O72Si120", "method": "Quenched from the melt with the learned potential PET-MAD, and partly relaxed in r²SCAN with the channel's inner planes held. The barriers use this stack's line-up, HSE06 edges for the channel, and dielectric-dependent PBE0 edges for the vibrating glass. The channel is two mirrored halves, whose backs are capped with hydrogen and face each other across a gap.", "check_against_measurements": {"summary": "Barriers for holes were compared with 18 photoemission values from three groups, mostly of simple oxides on GaN. A change of insulator within one group's values was 0.63 eV off, against 1.03 eV for predicting no change, but among the metal oxides alone it was hardly better than predicting no change. Barriers for electrons failed the same check (1.6 eV off, no better than no change), and oxynitrides, the interface's own dipole and the other properties are unchecked.", "properties": {"barrier for holes": {"bar": "missed, with an error in a change of 0.63 eV, where 0.5 was allowed and predicting no change gives 1.03", "least_change_taken_as_resolved": "0.65 eV"}}, "failed": {"barrier for electrons": "an error in a change of 1.63 eV, against a bar of 0.50 and 1.60 for predicting no change"}}, "known_limit": "Against 12 measured cases on GaN and SiC, ten of this method's conduction edges were within about 0.8 eV, as often high as low. MgO's was about 3 eV too low, and that of an oxide of Al and Ti 1.5 eV too high. So a change in the barrier for electrons between insulators was no better than predicting none.", "caveats": ["By our own rule, a cell is partly crystallised if its cations' strongest Bragg peak is over half a perfect crystal's. Glassy ones have 0.15 to 0.4 of it, and some lie between.", "The hybrid's gaps of these glasses can miss those of real films by about 2 eV either way. Silica's is 9.9 eV against a measured 8.9 (Afanas'ev and Stesmans, 2000), and MgO's barriers on GaN are 2.3 eV for holes and 0.1 for electrons, against a measured 1.2 and 2.8 (Supardan and colleagues, 2019)."], "quench_ps": 13.8, "partly_crystallised": false, "strongest_bragg_peak_of_the_cations": 0.221, "barriers_ev": {"electrons": 0.641, "holes": 1.647}, "r2scan_gap_at_one_k_point_ev": 0.02, "largest_force_left_ev_angstrom": 0.608, "structure_from_learned_potential": {"lattice_angstrom": [[9.228, 5.328, 0.0], [-9.228, 5.328, 0.0], [0.0, 0.0, 45.022]], "sites_fractional": [["Si", 0.0015, 0.5056, 0.6102], ["Si", 0.1699, 0.8402, 0.6103], ["Si", 0.0035, 0.0051, 0.6089], ["Si", 0.1646, 0.338, 0.6101], ["Si", 0.3355, 0.6714, 0.6091], ["Si", 0.3367, 0.1777, 0.6076], ["Si", 0.5014, 0.5044, 0.6101], ["Si", 0.6649, 0.8392, 0.6087], ["Si", 0.4986, 0.0054, 0.6082], ["Si", 0.6678, 0.3341, 0.6081], ["Si", 0.8342, 0.6722, 0.6096], ["Si", 0.8335, 0.1693, 0.6094], ["C", 0.168, 0.6713, 0.5957], ["C", 0.3338, 0.0065, 0.5944], ["C", 0.1663, 0.1725, 0.5947], ["C", 0.3337, 0.5023, 0.5956], ["C", 0.4988, 0.8382, 0.5941], ["C", 0.505, 0.3412, 0.5941], ["C", 0.6669, 0.6711, 0.5954], ["C", 0.8352, 0.0037, 0.5951], ["C", 0.6675, 0.1684, 0.5944], ["C", 0.8342, 0.5047, 0.5956], ["C", 0.001, 0.8364, 0.5952], ["C", 0.9992, 0.3371, 0.5951], ["Si", 0.1668, 0.6674, 0.5535], ["Si", 0.3332, 0.0007, 0.553], ["Si", 0.1661, 0.1677, 0.553], ["Si", 0.3333, 0.5, 0.5534], ["Si", 0.4995, 0.8341, 0.5528], ["Si", 0.501, 0.335, 0.5527], ["Si", 0.6666, 0.6672, 0.5533], ["Si", 0.8338, 0.0007, 0.5532], ["Si", 0.6668, 0.1667, 0.5528], ["Si", 0.8337, 0.5011, 0.5533], ["Si", 0.0001, 0.8336, 0.5533], ["Si", 0.9999, 0.3339, 0.5533], ["C", 0.1667, 0.5, 0.5389], ["C", 0.3333, 0.8333, 0.5389], ["C", 0.1667, 1.0, 0.5389], ["C", 0.3333, 0.3333, 0.5389], ["C", 0.5, 0.6667, 0.5389], ["C", 0.5, 0.1667, 0.5389], ["C", 0.6667, 0.5, 0.5389], ["C", 0.8333, 0.8333, 0.5389], ["C", 0.6667, 1.0, 0.5389], ["C", 0.8333, 0.3333, 0.5389], ["C", 0.0, 0.6667, 0.5389], ["C", 0.0, 0.1667, 0.5389], ["Si", 0.1667, 0.5, 0.4968], ["Si", 0.3333, 0.8333, 0.4968], ["Si", 0.1667, 1.0, 0.4968], ["Si", 0.3333, 0.3333, 0.4968], ["Si", 0.5, 0.6667, 0.4968], ["Si", 0.5, 0.1667, 0.4968], ["Si", 0.6667, 0.5, 0.4968], ["Si", 0.8333, 0.8333, 0.4968], ["Si", 0.6667, 1.0, 0.4968], ["Si", 0.8333, 0.3333, 0.4968], ["Si", 0.0, 0.6667, 0.4968], ["Si", 0.0, 0.1667, 0.4968], ["C", 0.1667, 0.6667, 0.4828], ["C", 0.3333, 0.0, 0.4828], ["C", 0.1667, 0.1667, 0.4828], ["C", 0.3333, 0.5, 0.4828], ["C", 0.5, 0.8333, 0.4828], ["C", 0.5, 0.3333, 0.4828], ["C", 0.6667, 0.6667, 0.4828], ["C", 0.8333, 0.0, 0.4828], ["C", 0.6667, 0.1667, 0.4828], ["C", 0.8333, 0.5, 0.4828], ["C", 0.0, 0.8333, 0.4828], ["C", 0.0, 0.3333, 0.4828], ["Si", 0.1667, 0.6667, 0.4409], ["Si", 0.3333, 0.0, 0.4409], ["Si", 0.1667, 0.1667, 0.4409], ["Si", 0.3333, 0.5, 0.4409], ["Si", 0.5, 0.8333, 0.4409], ["Si", 0.5, 0.3333, 0.4409], ["Si", 0.6667, 0.6667, 0.4409], ["Si", 0.8333, 0.0, 0.4409], ["Si", 0.6667, 0.1667, 0.4409], ["Si", 0.8333, 0.5, 0.4409], ["Si", 0.0, 0.8333, 0.4409], ["Si", 0.0, 0.3333, 0.4409], ["C", 1.0, 0.5, 0.427], ["C", 0.1667, 0.8333, 0.427], ["C", 0.0, 0.0, 0.427], ["C", 0.1667, 0.3333, 0.427], ["C", 0.3333, 0.6667, 0.427], ["C", 0.3333, 0.1667, 0.427], ["C", 0.5, 0.5, 0.427], ["C", 0.6667, 0.8333, 0.427], ["C", 0.5, 1.0, 0.427], ["C", 0.6667, 0.3333, 0.427], ["C", 0.8333, 0.6667, 0.427], ["C", 0.8333, 0.1667, 0.427], ["Si", 1.0, 0.5, 0.385], ["Si", 0.1667, 0.8333, 0.385], ["Si", 0.0, 0.0, 0.385], ["Si", 0.1667, 0.3333, 0.385], ["Si", 0.3333, 0.6667, 0.385], ["Si", 0.3333, 0.1667, 0.385], ["Si", 0.5, 0.5, 0.385], ["Si", 0.6667, 0.8333, 0.385], ["Si", 0.5, 1.0, 0.385], ["Si", 0.6667, 0.3333, 0.385], ["Si", 0.8333, 0.6667, 0.385], ["Si", 0.8333, 0.1667, 0.385], ["C", 0.1667, 0.6667, 0.371], ["C", 0.3333, 0.0, 0.371], ["C", 0.1667, 0.1667, 0.371], ["C", 0.3333, 0.5, 0.371], ["C", 0.5, 0.8333, 0.371], ["C", 0.5, 0.3333, 0.371], ["C", 0.6667, 0.6667, 0.371], ["C", 0.8333, 0.0, 0.371], ["C", 0.6667, 0.1667, 0.371], ["C", 0.8333, 0.5, 0.371], ["C", 0.0, 0.8333, 0.371], ["C", 0.0, 0.3333, 0.371], ["H", 0.1667, 0.6667, 0.3472], ["H", 0.3333, 0.0, 0.3472], ["H", 0.1667, 0.1667, 0.3472], ["H", 0.3333, 0.5, 0.3472], ["H", 0.5, 0.8333, 0.3472], ["H", 0.5, 0.3333, 0.3472], ["H", 0.6667, 0.6667, 0.3472], ["H", 0.8333, 0.0, 0.3472], ["H", 0.6667, 0.1667, 0.3472], ["H", 0.8333, 0.5, 0.3472], ["H", 0.0, 0.8333, 0.3472], ["H", 0.0, 0.3333, 0.3472], ["Si", 0.0022, 0.5032, 0.998], ["Si", 0.1667, 0.8323, 0.0007], ["Si", 0.9992, 1.0, 0.0007], ["Si", 0.1692, 0.3339, 0.9998], ["Si", 0.3336, 0.6645, 0.0016], ["Si", 0.3307, 0.1632, 0.9995], ["Si", 0.4969, 0.5023, 0.0001], ["Si", 0.6678, 0.8365, 0.0003], ["Si", 0.4958, 0.0009, 0.0016], ["Si", 0.667, 0.3353, 0.9978], ["Si", 0.8325, 0.6681, 0.9995], ["Si", 0.8318, 0.1674, 0.0005], ["C", 0.1666, 0.6662, 0.0143], ["C", 0.331, 0.9991, 0.0151], ["C", 0.1659, 0.1665, 0.014], ["C", 0.3319, 0.499, 0.0153], ["C", 0.5006, 0.8346, 0.0141], ["C", 0.4989, 0.3339, 0.0128], ["C", 0.666, 0.6688, 0.0139], ["C", 0.8331, 0.0012, 0.0147], ["C", 0.6649, 0.168, 0.0141], ["C", 0.8346, 0.5015, 0.0128], ["C", 0.9997, 0.8331, 0.014], ["C", 0.0006, 0.335, 0.0128], ["Si", 0.166, 0.6661, 0.056], ["Si", 0.3329, 0.0, 0.0564], ["Si", 0.1667, 0.1668, 0.0558], ["Si", 0.3329, 0.4994, 0.0564], ["Si", 0.5004, 0.8336, 0.0561], ["Si", 0.5, 0.3334, 0.0551], ["Si", 0.6666, 0.6671, 0.0558], ["Si", 0.8333, 0.0002, 0.0562], ["Si", 0.6664, 0.1674, 0.0558], ["Si", 0.8337, 0.5002, 0.0551], ["Si", 0.9999, 0.833, 0.0558], ["Si", 0.0002, 0.334, 0.0553], ["C", 0.1667, 0.5, 0.0698], ["C", 0.3333, 0.8333, 0.0698], ["C", 0.1667, 1.0, 0.0698], ["C", 0.3333, 0.3333, 0.0698], ["C", 0.5, 0.6667, 0.0698], ["C", 0.5, 0.1667, 0.0698], ["C", 0.6667, 0.5, 0.0698], ["C", 0.8333, 0.8333, 0.0698], ["C", 0.6667, 1.0, 0.0698], ["C", 0.8333, 0.3333, 0.0698], ["C", 0.0, 0.6667, 0.0698], ["C", 0.0, 0.1667, 0.0698], ["Si", 0.1667, 0.5, 0.1118], ["Si", 0.3333, 0.8333, 0.1118], ["Si", 0.1667, 1.0, 0.1118], ["Si", 0.3333, 0.3333, 0.1118], ["Si", 0.5, 0.6667, 0.1118], ["Si", 0.5, 0.1667, 0.1118], ["Si", 0.6667, 0.5, 0.1118], ["Si", 0.8333, 0.8333, 0.1118], ["Si", 0.6667, 1.0, 0.1118], ["Si", 0.8333, 0.3333, 0.1118], ["Si", 0.0, 0.6667, 0.1118], ["Si", 0.0, 0.1667, 0.1118], ["C", 0.1667, 0.6667, 0.1259], ["C", 0.3333, 0.0, 0.1259], ["C", 0.1667, 0.1667, 0.1259], ["C", 0.3333, 0.5, 0.1259], ["C", 0.5, 0.8333, 0.1259], ["C", 0.5, 0.3333, 0.1259], ["C", 0.6667, 0.6667, 0.1259], ["C", 0.8333, 0.0, 0.1259], ["C", 0.6667, 0.1667, 0.1259], ["C", 0.8333, 0.5, 0.1259], ["C", 0.0, 0.8333, 0.1259], ["C", 0.0, 0.3333, 0.1259], ["Si", 0.1667, 0.6667, 0.1678], ["Si", 0.3333, 0.0, 0.1678], ["Si", 0.1667, 0.1667, 0.1678], ["Si", 0.3333, 0.5, 0.1678], ["Si", 0.5, 0.8333, 0.1678], ["Si", 0.5, 0.3333, 0.1678], ["Si", 0.6667, 0.6667, 0.1678], ["Si", 0.8333, 0.0, 0.1678], ["Si", 0.6667, 0.1667, 0.1678], ["Si", 0.8333, 0.5, 0.1678], ["Si", 0.0, 0.8333, 0.1678], ["Si", 0.0, 0.3333, 0.1678], ["C", 1.0, 0.5, 0.1816], ["C", 0.1667, 0.8333, 0.1816], ["C", 0.0, 0.0, 0.1816], ["C", 0.1667, 0.3333, 0.1816], ["C", 0.3333, 0.6667, 0.1816], ["C", 0.3333, 0.1667, 0.1816], ["C", 0.5, 0.5, 0.1816], ["C", 0.6667, 0.8333, 0.1816], ["C", 0.5, 1.0, 0.1816], ["C", 0.6667, 0.3333, 0.1816], ["C", 0.8333, 0.6667, 0.1816], ["C", 0.8333, 0.1667, 0.1816], ["Si", 1.0, 0.5, 0.2237], ["Si", 0.1667, 0.8333, 0.2237], ["Si", 0.0, 0.0, 0.2237], ["Si", 0.1667, 0.3333, 0.2237], ["Si", 0.3333, 0.6667, 0.2237], ["Si", 0.3333, 0.1667, 0.2237], ["Si", 0.5, 0.5, 0.2237], ["Si", 0.6667, 0.8333, 0.2237], ["Si", 0.5, 1.0, 0.2237], ["Si", 0.6667, 0.3333, 0.2237], ["Si", 0.8333, 0.6667, 0.2237], ["Si", 0.8333, 0.1667, 0.2237], ["C", 0.1667, 0.6667, 0.2377], ["C", 0.3333, 0.0, 0.2377], ["C", 0.1667, 0.1667, 0.2377], ["C", 0.3333, 0.5, 0.2377], ["C", 0.5, 0.8333, 0.2377], ["C", 0.5, 0.3333, 0.2377], ["C", 0.6667, 0.6667, 0.2377], ["C", 0.8333, 0.0, 0.2377], ["C", 0.6667, 0.1667, 0.2377], ["C", 0.8333, 0.5, 0.2377], ["C", 0.0, 0.8333, 0.2377], ["C", 0.0, 0.3333, 0.2377], ["H", 0.1667, 0.6667, 0.2615], ["H", 0.3333, 0.0, 0.2615], ["H", 0.1667, 0.1667, 0.2615], ["H", 0.3333, 0.5, 0.2615], ["H", 0.5, 0.8333, 0.2615], ["H", 0.5, 0.3333, 0.2615], ["H", 0.6667, 0.6667, 0.2615], ["H", 0.8333, 0.0, 0.2615], ["H", 0.6667, 0.1667, 0.2615], ["H", 0.8333, 0.5, 0.2615], ["H", 0.0, 0.8333, 0.2615], ["H", 0.0, 0.3333, 0.2615], ["O", 0.4056, 0.7122, 0.7677], ["O", 0.6625, 0.8629, 0.8685], ["Ga", 0.8329, 0.5071, 0.7909], ["Ga", 0.4154, 0.3507, 0.874], ["O", 0.5387, 0.5349, 0.715], ["Ga", 0.3174, 0.9854, 0.9395], ["O", 0.1851, 0.3353, 0.9637], ["Y", 0.5039, 0.5593, 0.7693], ["O", 0.4136, 0.9314, 0.8611], ["O", 0.0649, 0.3602, 0.8175], ["O", 0.0612, 0.9067, 0.769], ["Y", 0.3445, 0.5112, 0.68], ["O", 0.2744, 0.619, 0.8534], ["O", 0.8327, 0.1765, 0.646], ["O", 0.2295, 0.2646, 0.8583], ["O", 0.0178, 0.5144, 0.9615], ["O", 0.155, 0.3488, 0.6466], ["O", 0.6682, 0.3241, 0.6443], ["O", 0.4873, 0.9964, 0.9648], ["Ga", 0.0277, 0.7558, 0.8387], ["O", 0.958, 0.0823, 0.8027], ["O", 0.7407, 0.6041, 0.7813], ["O", 0.428, 0.7297, 0.6991], ["O", 0.0004, 0.5034, 0.6462], ["O", 0.3743, 0.4908, 0.8104], ["Ga", 0.9037, 0.8475, 0.6689], ["O", 0.3134, 0.8257, 0.919], ["Ga", 0.5414, 0.8876, 0.7892], ["Ga", 0.1868, 0.9074, 0.7986], ["Y", 0.6375, 0.49, 0.93], ["O", 0.8755, 0.7954, 0.8453], ["O", 0.8252, 0.6001, 0.7118], ["O", 0.8305, 0.6758, 0.6466], ["Ga", 0.8084, 0.8307, 0.8803], ["O", 0.5278, 0.2519, 0.6953], ["O", 0.6183, 0.0212, 0.7571], ["O", 0.501, 0.2362, 0.8651], ["Ga", 0.9829, 0.3428, 0.6656], ["Y", 0.1993, 0.2522, 0.8055], ["O", 0.6778, 0.8554, 0.963], ["O", 0.1525, 0.7298, 0.7315], ["Y", 0.2839, 0.0348, 0.8628], ["Y", 0.0947, 0.3814, 0.8675], ["O", 0.8446, 0.2881, 0.8679], ["Ga", 0.4049, 0.2423, 0.7256], ["Ga", 0.3235, 0.49, 0.9391], ["O", 0.3443, 0.2024, 0.6426], ["O", 0.5041, 0.5068, 0.6468], ["Ga", 0.1166, 0.8818, 0.7325], ["Y", 0.5021, 0.6569, 0.8453], ["Ga", 0.1286, 0.3018, 0.7295], ["Y", 0.8467, 0.849, 0.7952], ["Y", 0.6558, 0.4748, 0.6766], ["Y", 0.8553, 0.3122, 0.9226], ["Y", 0.3957, 0.8608, 0.7319], ["Y", 0.7621, 0.005, 0.7227], ["Ga", 0.511, 0.8498, 0.6657], ["O", 0.6358, 0.0533, 0.8141], ["Y", 0.8625, 0.2143, 0.7911], ["O", 0.8267, 0.3113, 0.6934], ["Ga", 0.2789, 0.7587, 0.879], ["O", 0.043, 0.913, 0.6989], ["O", 0.2585, 0.2665, 0.7081], ["O", 0.4511, 0.3035, 0.7639], ["O", 0.2937, 0.1042, 0.8134], ["O", 0.1759, 0.8256, 0.9644], ["O", 0.2189, 0.5484, 0.9135], ["O", 0.3317, 0.6518, 0.9655], ["O", 0.9448, 0.1857, 0.7435], ["O", 0.3546, 0.9157, 0.7837], ["O", 0.3156, 0.1369, 0.964], ["Ga", 0.1899, 0.6639, 0.942], ["O", 0.9903, 0.9935, 0.9646], ["O", 0.7642, 0.8345, 0.6937], ["O", 0.5006, 0.0095, 0.6451], ["O", 0.2661, 0.0655, 0.9093], ["O", 0.659, 0.8492, 0.6443], ["O", 0.1771, 0.8559, 0.6459], ["O", 0.1137, 0.4253, 0.7009], ["O", 0.675, 0.3441, 0.9621], ["O", 0.9417, 0.954, 0.9082], ["O", 0.3129, 0.0291, 0.7244], ["O", 0.3849, 0.3866, 0.9139], ["Y", 0.7368, 0.4187, 0.8573], ["O", 0.2251, 0.4027, 0.763], ["Ga", 0.649, 0.0022, 0.9466], ["Y", 0.5024, 0.157, 0.7904], ["O", 0.0136, 0.0059, 0.6454], ["O", 0.9294, 0.5653, 0.828], ["O", 0.96, 0.4688, 0.769], ["O", 0.7153, 0.7062, 0.9127], ["O", 0.592, 0.0087, 0.6952], ["Y", 0.2484, 0.0422, 0.674], ["Ga", 0.6488, 0.1808, 0.6737], ["Ga", 0.7271, 0.6952, 0.7222], ["O", 0.6669, 0.0912, 0.9128], ["O", 0.4892, 0.5153, 0.9643], ["O", 0.5787, 0.5191, 0.8635], ["O", 0.8232, 0.6766, 0.9635], ["O", 0.7127, 0.3242, 0.8058], ["O", 0.7249, 0.8138, 0.7514], ["Ga", 0.8408, 0.8368, 0.941], ["O", 0.8174, 0.1597, 0.9645], ["Y", 0.1973, 0.5567, 0.7923], ["O", 0.7847, 0.4562, 0.9039], ["Y", 0.6486, 0.0552, 0.8642], ["Y", 0.9701, 0.5141, 0.7205], ["Y", 0.132, 0.1539, 0.9271], ["O", 0.3528, 0.6793, 0.6451], ["O", 0.1197, 0.7842, 0.8743], ["O", 0.6145, 0.7761, 0.806], ["O", 0.0252, 0.2633, 0.9088]]}, "structure_after_r2scan": {"lattice_angstrom": [[9.228, 5.328, 0.0], [-9.228, 5.328, 0.0], [0.0, 0.0, 45.022]], "sites_fractional": [["Si", 0.0021, 0.5007, 0.6105], ["Si", 0.1703, 0.8372, 0.6108], ["Si", 0.0011, 0.9988, 0.6098], ["Si", 0.1658, 0.3342, 0.6099], ["Si", 0.336, 0.6673, 0.6094], ["Si", 0.337, 0.1728, 0.6082], ["Si", 0.5018, 0.5001, 0.6103], ["Si", 0.6663, 0.8355, 0.609], ["Si", 0.5005, 0.0014, 0.6087], ["Si", 0.6673, 0.3284, 0.6085], ["Si", 0.834, 0.6655, 0.6093], ["Si", 0.8349, 0.1653, 0.6088], ["C", 0.1672, 0.6671, 0.596], ["C", 0.3339, 0.0018, 0.5947], ["C", 0.1644, 0.1662, 0.5951], ["C", 0.3336, 0.4982, 0.5954], ["C", 0.4984, 0.8334, 0.5943], ["C", 0.5037, 0.336, 0.5943], ["C", 0.6664, 0.6665, 0.5954], ["C", 0.8345, 0.9986, 0.5948], ["C", 0.6672, 0.1636, 0.5942], ["C", 0.8333, 0.4982, 0.5955], ["C", 0.9997, 0.8313, 0.5952], ["C", 0.9995, 0.3328, 0.5947], ["Si", 0.1672, 0.6674, 0.5537], ["Si", 0.3338, 0.0005, 0.5531], ["Si", 0.1662, 0.167, 0.5533], ["Si", 0.3338, 0.4999, 0.5534], ["Si", 0.5, 0.8338, 0.5529], ["Si", 0.5013, 0.3347, 0.5529], ["Si", 0.6669, 0.6669, 0.5534], ["Si", 0.8343, 0.0002, 0.5531], ["Si", 0.6671, 0.1664, 0.5528], ["Si", 0.8339, 0.5002, 0.5534], ["Si", 0.0005, 0.8334, 0.5534], ["Si", 0.0005, 0.3339, 0.5532], ["C", 0.1667, 0.5, 0.5389], ["C", 0.3333, 0.8333, 0.5389], ["C", 0.1667, 1.0, 0.5389], ["C", 0.3333, 0.3333, 0.5389], ["C", 0.5, 0.6667, 0.5389], ["C", 0.5, 0.1667, 0.5389], ["C", 0.6667, 0.5, 0.5389], ["C", 0.8333, 0.8333, 0.5389], ["C", 0.6667, 1.0, 0.5389], ["C", 0.8333, 0.3333, 0.5389], ["C", 0.0, 0.6667, 0.5389], ["C", 0.0, 0.1667, 0.5389], ["Si", 0.1667, 0.5, 0.4968], ["Si", 0.3333, 0.8333, 0.4968], ["Si", 0.1667, 1.0, 0.4968], ["Si", 0.3333, 0.3333, 0.4968], ["Si", 0.5, 0.6667, 0.4968], ["Si", 0.5, 0.1667, 0.4968], ["Si", 0.6667, 0.5, 0.4968], ["Si", 0.8333, 0.8333, 0.4968], ["Si", 0.6667, 1.0, 0.4968], ["Si", 0.8333, 0.3333, 0.4968], ["Si", 0.0, 0.6667, 0.4968], ["Si", 0.0, 0.1667, 0.4968], ["C", 0.1667, 0.6667, 0.4828], ["C", 0.3333, 0.0, 0.4828], ["C", 0.1667, 0.1667, 0.4828], ["C", 0.3333, 0.5, 0.4828], ["C", 0.5, 0.8333, 0.4828], ["C", 0.5, 0.3333, 0.4828], ["C", 0.6667, 0.6667, 0.4828], ["C", 0.8333, 0.0, 0.4828], ["C", 0.6667, 0.1667, 0.4828], ["C", 0.8333, 0.5, 0.4828], ["C", 0.0, 0.8333, 0.4828], ["C", 0.0, 0.3333, 0.4828], ["Si", 0.1667, 0.6667, 0.4409], ["Si", 0.3333, 0.0, 0.4409], ["Si", 0.1667, 0.1667, 0.4409], ["Si", 0.3333, 0.5, 0.4409], ["Si", 0.5, 0.8333, 0.4409], ["Si", 0.5, 0.3333, 0.4409], ["Si", 0.6667, 0.6667, 0.4409], ["Si", 0.8333, 0.0, 0.4409], ["Si", 0.6667, 0.1667, 0.4409], ["Si", 0.8333, 0.5, 0.4409], ["Si", 0.0, 0.8333, 0.4409], ["Si", 0.0, 0.3333, 0.4409], ["C", 1.0, 0.5, 0.427], ["C", 0.1667, 0.8333, 0.427], ["C", 0.0, 0.0, 0.427], ["C", 0.1667, 0.3333, 0.427], ["C", 0.3333, 0.6667, 0.427], ["C", 0.3333, 0.1667, 0.427], ["C", 0.5, 0.5, 0.427], ["C", 0.6667, 0.8333, 0.427], ["C", 0.5, 1.0, 0.427], ["C", 0.6667, 0.3333, 0.427], ["C", 0.8333, 0.6667, 0.427], ["C", 0.8333, 0.1667, 0.427], ["Si", 1.0, 0.5, 0.385], ["Si", 0.1667, 0.8333, 0.385], ["Si", 0.0, 0.0, 0.385], ["Si", 0.1667, 0.3333, 0.385], ["Si", 0.3333, 0.6667, 0.385], ["Si", 0.3333, 0.1667, 0.385], ["Si", 0.5, 0.5, 0.385], ["Si", 0.6667, 0.8333, 0.385], ["Si", 0.5, 1.0, 0.385], ["Si", 0.6667, 0.3333, 0.385], ["Si", 0.8333, 0.6667, 0.385], ["Si", 0.8333, 0.1667, 0.385], ["C", 0.1667, 0.6667, 0.371], ["C", 0.3333, 0.0, 0.371], ["C", 0.1667, 0.1667, 0.371], ["C", 0.3333, 0.5, 0.371], ["C", 0.5, 0.8333, 0.371], ["C", 0.5, 0.3333, 0.371], ["C", 0.6667, 0.6667, 0.371], ["C", 0.8333, 0.0, 0.371], ["C", 0.6667, 0.1667, 0.371], ["C", 0.8333, 0.5, 0.371], ["C", 0.0, 0.8333, 0.371], ["C", 0.0, 0.3333, 0.371], ["H", 0.1667, 0.6667, 0.3472], ["H", 0.3333, 0.0, 0.3472], ["H", 0.1667, 0.1667, 0.3472], ["H", 0.3333, 0.5, 0.3472], ["H", 0.5, 0.8333, 0.3472], ["H", 0.5, 0.3333, 0.3472], ["H", 0.6667, 0.6667, 0.3472], ["H", 0.8333, 0.0, 0.3472], ["H", 0.6667, 0.1667, 0.3472], ["H", 0.8333, 0.5, 0.3472], ["H", 0.0, 0.8333, 0.3472], ["H", 0.0, 0.3333, 0.3472], ["Si", 0.0019, 0.5046, 0.9975], ["Si", 0.1655, 0.8341, 0.0015], ["Si", 0.9978, 0.9999, 0.0005], ["Si", 0.1669, 0.3349, 0.9999], ["Si", 0.3327, 0.6668, 0.0012], ["Si", 0.33, 0.1654, 0.9997], ["Si", 0.4967, 0.5031, 0.9997], ["Si", 0.6681, 0.8349, 0.0004], ["Si", 0.4964, 0.0019, 0.0019], ["Si", 0.6665, 0.3352, 0.9977], ["Si", 0.8319, 0.6669, 0.9995], ["Si", 0.8307, 0.1669, 0.0006], ["C", 0.1663, 0.6675, 0.0141], ["C", 0.3313, 0.0013, 0.0149], ["C", 0.1648, 0.1672, 0.0136], ["C", 0.3315, 0.5009, 0.0147], ["C", 0.5004, 0.8348, 0.0137], ["C", 0.4985, 0.3346, 0.0124], ["C", 0.6657, 0.6678, 0.0137], ["C", 0.8326, 0.0011, 0.0145], ["C", 0.6646, 0.1685, 0.014], ["C", 0.8339, 0.501, 0.0126], ["C", 0.9984, 0.8335, 0.014], ["C", 0.999, 0.3355, 0.0125], ["Si", 0.1659, 0.6661, 0.0559], ["Si", 0.3331, 0.0005, 0.0564], ["Si", 0.1663, 0.1668, 0.0557], ["Si", 0.3329, 0.4998, 0.0561], ["Si", 0.5004, 0.8335, 0.056], ["Si", 0.4999, 0.3336, 0.0551], ["Si", 0.6666, 0.6668, 0.0557], ["Si", 0.8332, 0.0001, 0.0561], ["Si", 0.6663, 0.1675, 0.0558], ["Si", 0.8336, 0.5, 0.055], ["Si", 0.9994, 0.833, 0.0559], ["Si", 0.9997, 0.3341, 0.0553], ["C", 0.1667, 0.5, 0.0698], ["C", 0.3333, 0.8333, 0.0698], ["C", 0.1667, 1.0, 0.0698], ["C", 0.3333, 0.3333, 0.0698], ["C", 0.5, 0.6667, 0.0698], ["C", 0.5, 0.1667, 0.0698], ["C", 0.6667, 0.5, 0.0698], ["C", 0.8333, 0.8333, 0.0698], ["C", 0.6667, 1.0, 0.0698], ["C", 0.8333, 0.3333, 0.0698], ["C", 0.0, 0.6667, 0.0698], ["C", 0.0, 0.1667, 0.0698], ["Si", 0.1667, 0.5, 0.1118], ["Si", 0.3333, 0.8333, 0.1118], ["Si", 0.1667, 1.0, 0.1118], ["Si", 0.3333, 0.3333, 0.1118], ["Si", 0.5, 0.6667, 0.1118], ["Si", 0.5, 0.1667, 0.1118], ["Si", 0.6667, 0.5, 0.1118], ["Si", 0.8333, 0.8333, 0.1118], ["Si", 0.6667, 1.0, 0.1118], ["Si", 0.8333, 0.3333, 0.1118], ["Si", 0.0, 0.6667, 0.1118], ["Si", 0.0, 0.1667, 0.1118], ["C", 0.1667, 0.6667, 0.1259], ["C", 0.3333, 0.0, 0.1259], ["C", 0.1667, 0.1667, 0.1259], ["C", 0.3333, 0.5, 0.1259], ["C", 0.5, 0.8333, 0.1259], ["C", 0.5, 0.3333, 0.1259], ["C", 0.6667, 0.6667, 0.1259], ["C", 0.8333, 0.0, 0.1259], ["C", 0.6667, 0.1667, 0.1259], ["C", 0.8333, 0.5, 0.1259], ["C", 0.0, 0.8333, 0.1259], ["C", 0.0, 0.3333, 0.1259], ["Si", 0.1667, 0.6667, 0.1678], ["Si", 0.3333, 0.0, 0.1678], ["Si", 0.1667, 0.1667, 0.1678], ["Si", 0.3333, 0.5, 0.1678], ["Si", 0.5, 0.8333, 0.1678], ["Si", 0.5, 0.3333, 0.1678], ["Si", 0.6667, 0.6667, 0.1678], ["Si", 0.8333, 0.0, 0.1678], ["Si", 0.6667, 0.1667, 0.1678], ["Si", 0.8333, 0.5, 0.1678], ["Si", 0.0, 0.8333, 0.1678], ["Si", 0.0, 0.3333, 0.1678], ["C", 1.0, 0.5, 0.1816], ["C", 0.1667, 0.8333, 0.1816], ["C", 0.0, 0.0, 0.1816], ["C", 0.1667, 0.3333, 0.1816], ["C", 0.3333, 0.6667, 0.1816], ["C", 0.3333, 0.1667, 0.1816], ["C", 0.5, 0.5, 0.1816], ["C", 0.6667, 0.8333, 0.1816], ["C", 0.5, 1.0, 0.1816], ["C", 0.6667, 0.3333, 0.1816], ["C", 0.8333, 0.6667, 0.1816], ["C", 0.8333, 0.1667, 0.1816], ["Si", 1.0, 0.5, 0.2237], ["Si", 0.1667, 0.8333, 0.2237], ["Si", 0.0, 0.0, 0.2237], ["Si", 0.1667, 0.3333, 0.2237], ["Si", 0.3333, 0.6667, 0.2237], ["Si", 0.3333, 0.1667, 0.2237], ["Si", 0.5, 0.5, 0.2237], ["Si", 0.6667, 0.8333, 0.2237], ["Si", 0.5, 1.0, 0.2237], ["Si", 0.6667, 0.3333, 0.2237], ["Si", 0.8333, 0.6667, 0.2237], ["Si", 0.8333, 0.1667, 0.2237], ["C", 0.1667, 0.6667, 0.2377], ["C", 0.3333, 0.0, 0.2377], ["C", 0.1667, 0.1667, 0.2377], ["C", 0.3333, 0.5, 0.2377], ["C", 0.5, 0.8333, 0.2377], ["C", 0.5, 0.3333, 0.2377], ["C", 0.6667, 0.6667, 0.2377], ["C", 0.8333, 0.0, 0.2377], ["C", 0.6667, 0.1667, 0.2377], ["C", 0.8333, 0.5, 0.2377], ["C", 0.0, 0.8333, 0.2377], ["C", 0.0, 0.3333, 0.2377], ["H", 0.1667, 0.6667, 0.2615], ["H", 0.3333, 0.0, 0.2615], ["H", 0.1667, 0.1667, 0.2615], ["H", 0.3333, 0.5, 0.2615], ["H", 0.5, 0.8333, 0.2615], ["H", 0.5, 0.3333, 0.2615], ["H", 0.6667, 0.6667, 0.2615], ["H", 0.8333, 0.0, 0.2615], ["H", 0.6667, 0.1667, 0.2615], ["H", 0.8333, 0.5, 0.2615], ["H", 0.0, 0.8333, 0.2615], ["H", 0.0, 0.3333, 0.2615], ["O", 0.3919, 0.6723, 0.7694], ["O", 0.6663, 0.8257, 0.8649], ["Ga", 0.8244, 0.4617, 0.7887], ["Ga", 0.3727, 0.294, 0.8805], ["O", 0.5274, 0.4971, 0.7175], ["Ga", 0.3326, 0.0054, 0.9416], ["O", 0.1795, 0.3392, 0.9635], ["Y", 0.486, 0.5055, 0.771], ["O", 0.4087, 0.8619, 0.8622], ["O", 0.0444, 0.3037, 0.8157], ["O", 0.0448, 0.8478, 0.769], ["Y", 0.3437, 0.4969, 0.6807], ["O", 0.2536, 0.5618, 0.8494], ["O", 0.8366, 0.1664, 0.645], ["O", 0.2022, 0.2236, 0.8593], ["O", 0.0191, 0.52, 0.9607], ["O", 0.1568, 0.3413, 0.6462], ["O", 0.6633, 0.3114, 0.6445], ["O", 0.4888, 0.9981, 0.9646], ["Ga", 0.0091, 0.6999, 0.8396], ["O", 0.9437, 0.0317, 0.7999], ["O", 0.7278, 0.5553, 0.7792], ["O", 0.4308, 0.7123, 0.6996], ["O", 0.0016, 0.4915, 0.6464], ["O", 0.3621, 0.4378, 0.812], ["Ga", 0.8926, 0.8238, 0.6692], ["O", 0.2905, 0.8551, 0.9163], ["Ga", 0.5423, 0.8382, 0.7892], ["Ga", 0.175, 0.8559, 0.7972], ["Y", 0.6314, 0.4813, 0.9294], ["O", 0.8752, 0.7587, 0.8452], ["O", 0.8225, 0.5696, 0.712], ["O", 0.8287, 0.6587, 0.6459], ["Ga", 0.8196, 0.8154, 0.8797], ["O", 0.5227, 0.2302, 0.6964], ["O", 0.6214, 0.9683, 0.7569], ["O", 0.5013, 0.1647, 0.852], ["Ga", 0.9811, 0.3279, 0.6655], ["Y", 0.1805, 0.1976, 0.8078], ["O", 0.678, 0.848, 0.9627], ["O", 0.1519, 0.7042, 0.7273], ["Y", 0.2903, 0.9786, 0.8691], ["Y", 0.0688, 0.3366, 0.8645], ["O", 0.829, 0.25, 0.8665], ["Ga", 0.3997, 0.2058, 0.7286], ["Ga", 0.3197, 0.5001, 0.9411], ["O", 0.3419, 0.1913, 0.6432], ["O", 0.5032, 0.4975, 0.6469], ["Ga", 0.1064, 0.8476, 0.731], ["Y", 0.489, 0.6023, 0.8469], ["Ga", 0.1233, 0.2683, 0.7294], ["Y", 0.8341, 0.8002, 0.7955], ["Y", 0.6505, 0.4564, 0.6771], ["Y", 0.8459, 0.2998, 0.9235], ["Y", 0.3934, 0.8379, 0.7332], ["Y", 0.7561, 0.9603, 0.7213], ["Ga", 0.5096, 0.8366, 0.6662], ["O", 0.6247, 0.002, 0.814], ["Y", 0.8452, 0.1624, 0.7878], ["O", 0.8235, 0.2985, 0.692], ["Ga", 0.2646, 0.6939, 0.8787], ["O", 0.0265, 0.8954, 0.7004], ["O", 0.2533, 0.23, 0.7088], ["O", 0.4271, 0.2471, 0.7682], ["O", 0.2433, 0.0235, 0.8204], ["O", 0.1767, 0.836, 0.965], ["O", 0.2252, 0.5778, 0.9126], ["O", 0.3293, 0.6609, 0.9643], ["O", 0.9353, 0.1508, 0.7407], ["O", 0.3486, 0.8918, 0.7822], ["O", 0.3142, 0.144, 0.9633], ["Ga", 0.1873, 0.6863, 0.9422], ["O", 0.9897, 0.9934, 0.964], ["O", 0.7387, 0.7758, 0.6932], ["O", 0.5041, 0.0007, 0.6454], ["O", 0.3194, 0.1251, 0.9058], ["O", 0.6615, 0.8435, 0.6445], ["O", 0.1747, 0.8526, 0.6462], ["O", 0.1124, 0.3976, 0.701], ["O", 0.6712, 0.339, 0.9617], ["O", 0.9568, 0.9439, 0.9069], ["O", 0.3025, 0.9972, 0.7231], ["O", 0.3583, 0.3945, 0.9137], ["Y", 0.7139, 0.369, 0.8565], ["O", 0.2199, 0.3607, 0.7633], ["Ga", 0.6479, 0.9933, 0.9476], ["Y", 0.4857, 0.114, 0.8021], ["O", 0.0023, 0.9896, 0.6463], ["O", 0.9094, 0.5153, 0.827], ["O", 0.9671, 0.4441, 0.7683], ["O", 0.723, 0.6976, 0.9121], ["O", 0.5947, 0.9909, 0.6957], ["Y", 0.2344, 0.0361, 0.6755], ["Ga", 0.6418, 0.1636, 0.6752], ["Ga", 0.7189, 0.6536, 0.725], ["O", 0.6647, 0.0691, 0.9122], ["O", 0.4884, 0.5159, 0.9636], ["O", 0.5449, 0.445, 0.8671], ["O", 0.8241, 0.6713, 0.9632], ["O", 0.7103, 0.2752, 0.8005], ["O", 0.7274, 0.7818, 0.7522], ["Ga", 0.847, 0.8312, 0.9409], ["O", 0.8141, 0.155, 0.9644], ["Y", 0.1899, 0.509, 0.7943], ["O", 0.7648, 0.4268, 0.9022], ["Y", 0.6421, 0.0139, 0.8641], ["Y", 0.9703, 0.4878, 0.7205], ["Y", 0.1306, 0.1595, 0.9279], ["O", 0.3534, 0.6711, 0.6454], ["O", 0.1144, 0.7345, 0.8724], ["O", 0.6002, 0.7133, 0.8064], ["O", 0.0234, 0.2649, 0.91]]}, "definitions": "The barrier for holes is the channel's valence edge less the insulator's, and that for electrons is the insulator's conduction edge less the channel's. By our own rule, the glass's valence edge passes over one filled level for every 20 anions, which in oxides usually puts it 0.2 to 0.7 eV under the highest, and with nitrogen can put it further. Its conduction edge passes over up to as many empty levels that are spread over fewer than ten atoms.", "run_times": ["r²SCAN and HSE06 on the channel's crystal (8 atoms): 8 s on 16 vCPUs (Intel Xeon).", "melt, quench and vibrations of the glass with PET-MAD, 6 runs (110 atoms): 2,255 to 2,352 s each on 4 vCPUs (AMD EPYC).", "r²SCAN relaxation of the glass in the DFT code, 6 runs (110 atoms): 158 to 882 s each on 16 vCPUs (AMD EPYC, Intel Xeon).", "levels of the glass in the DFT code, once with HSE06 and twice with dielectric-dependent PBE0, 6 runs (110 atoms): 280 to 1,529 s each on 16 vCPUs (AMD EPYC, Intel Xeon).", "melt and quench of the insulator on the channel with PET-MAD, 10 runs (280 atoms): 622 to 1,478 s each on 16 vCPUs (AMD EPYC, Intel Xeon).", "r²SCAN relaxation of the stack in the DFT code, 10 runs (376 atoms): 293 to 908 s each on 16 vCPUs (AMD EPYC, Intel Xeon)."]}